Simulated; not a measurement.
{"formula": "BeAlSiO4(OH)", "space_group": "P2_1/c", "property": "the elastic constants, and the bulk, shear and Young's moduli, in HSE06+D3", "method": {"name": "small strains in HSE06, starting from the crystal as relaxed in HSE06+D3", "program": "dft", "run_in": "HSE06+D3", "as_run": ["The DFT code strained the relaxed crystal in HSE06+D3. Its stresses are corrected for a coarse k-mesh by runs of r²SCAN+rVV10."], "in_general": "The crystal is relaxed in HSE06, with D3 dispersion if its ground state is in HSE06+D3 or has layers, chains or molecules, and strained slightly along each independent direction, in its magnetic order. Each cell's atoms are relaxed on a coarse k-mesh, and r²SCAN's change of stress on a fine one corrects for that, except in magnetic, correlated or nearly gapless insulators. The moduli are Hill's means at 0 K. The DFT code relaxes the crystal and each strained cell's atoms, and gives the stresses. Our own scripts combine them and fit the constants."}, "notes": ["The DFT code strained the relaxed crystal in HSE06+D3. Its stresses are corrected for a coarse k-mesh by runs of r²SCAN+rVV10."], "structure": {"cell": {"a": 4.601, "b": 14.216, "c": 4.749, "beta": 100.18}, "sites": [["Be", "4e", 0.0431, 0.1991, 0.3266], ["Al", "4e", 0.4581, 0.5552, 0.2483], ["H", "4e", 0.513, 0.2054, 0.4792], ["Si", "4e", 0.0364, 0.6003, 0.6771], ["O", "4e", 0.028, 0.7004, 0.8445], ["O", "4e", 0.1517, 0.6229, 0.378], ["O", "4e", 0.2626, 0.5317, 0.8817], ["O", "4e", 0.2904, 0.0536, 0.8986], ["O", "4e", 0.3799, 0.1689, 0.3426]], "relaxed_in": "HSE06+D3", "starting_structure": "a measured one from the Crystallography Open Database"}, "values": {"bulk_modulus_in_HSE06+D3_in_GPa": 160, "shear_modulus_in_HSE06+D3_in_GPa": 102, "Young's_modulus_in_HSE06+D3_in_GPa": 253}, "notes_on_the_results": {"notes": ["Elastic constants in GPa (atoms relaxed under strains of about 1%, x along a and y in the plane of a and b): C₁₁ = 302, C₁₂ = 88.6, C₁₃ = 106, C₂₂ = 265, C₂₃ = 83.0, C₃₃ = 334, C₄₄ = 111, C₅₅ = 117, C₆₆ = 84.2, C₁₅ = 16.4, C₂₅ = 16.6, C₃₅ = −10.4, C₄₆ = 13.5.", "A polycrystal, by Hill's mean: bulk modulus 160 GPa, shear modulus 102 GPa, Young's modulus 253 GPa, Poisson's ratio 0.24.", "Held at HSE06+D3's lattice and not its own, and with its atoms relaxed, r²SCAN+rVV10 gives a bulk modulus of 166 GPa and a shear modulus of 103 GPa."]}, "run_times": {"this_calculation": ["r²SCAN+rVV10 relaxation in a fixed cell for the elastic constants, 9 runs (36 atoms, 72 k-points): from 16 s (5 steps) to 45 s (6 steps) on 16 vCPUs, summing to 4.5 min.", "HSE06+D3 relaxation in a fixed cell for the elastic constants, 8 runs (36 atoms, 12 k-points): from 11 s (3 steps) to 22 s (4 steps) on 16 vCPUs, summing to 2.2 min.", "r²SCAN+rVV10 single point for the elastic constants, 8 runs (36 atoms, 12 k-points): 18 to 19 s each on 4 vCPUs (Intel Xeon), summing to 2.4 min.", "r²SCAN+rVV10 single point for the elastic constants, 8 runs (36 atoms, 72 k-points): 6 to 14 s each on 16 vCPUs, summing to 72 s.", "Together these used 2.3 vCPU-hours."]}}